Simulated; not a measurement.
{"formula": "Y2WO6", "space_group": "P2_12_12_1", "property": "infrared spectrum", "method": {"name": "r²SCAN, from the harmonic vibrations at Γ and the Born charges", "program": "dft", "known_error": "In our tests of r²SCAN on 200 measured infrared and Raman lines of 41 crystals, half of the frequencies were within 1.6% and nine in ten within 7%, soft ones worst, but no intensity was compared with a measurement."}, "notes": ["By symmetry, the optical modes are 27A, seen in Raman spectra alone; and 26B1 + 26B2 + 26B3, seen in both Raman and infrared spectra.", "Only a few kinds of bond are examined in naming a mode's motion, so it may also stretch others.", "The lines are at their harmonic, transverse frequencies. Stability away from Γ wasn't calculated. Intensities are areas, averaged over directions and for a mole of the formula as it's written. A relative one has the largest as 100, and is null where symmetry forbids the line. Brackets give the direction of the field that is absorbed. Only the main shares of the kinetic energy are given.", "The values leave out spin–orbit coupling.", "The remaining notes are on the crystal's structure and ground state.", "A real form can lie above another if it is made at high pressure or temperature. DFT can also misrank two forms, as r²SCAN puts rutile above anatase, and hcp Co above bcc.", "In a wide-gap oxide of Ti, V, Nb, Ta, Mo or W, the gap in r²SCAN is typically 0 to 15% below the measured edge of absorption, by our tests."], "caution": "Some of these results are doubtful; see the notes after them.", "structure": {"cell": {"a": 5.22, "b": 9.049, "c": 9.905}, "sites": [["Y", "4a", 0.0196, 0.103, 0.4656], ["Y", "4a", 0.0369, 0.2195, 0.8719], ["W", "4a", 0.0392, 0.495, 0.3471], ["O", "4a", 0.0827, 0.8439, 0.0307], ["O", "4a", 0.1749, 0.9528, 0.2965], ["O", "4a", 0.1831, 0.6374, 0.8194], ["O", "4a", 0.1932, 0.6392, 0.2365], ["O", "4a", 0.2307, 0.1129, 0.0679], ["O", "4a", 0.2525, 0.4102, 0.9936]], "relaxed_in": "r²SCAN", "starting_structure": "a measured one from the Crystallography Open Database"}, "values": {"infrared_active_lines": 78, "strongest_line_cm-1": 432, "its_intensity_km_per_mol": 1054, "total_intensity_km_per_mol": 9973, "highest_polar_longitudinal_frequency_cm-1": 848, "lines": [{"frequency_cm-1": 72, "symmetry": "A", "relative_intensity": null, "raman_active": true, "kinetic_energy": "W 50%, Y 31%, O 18%", "motion": "shifts WO₆ groups"}, {"frequency_cm-1": 75, "symmetry": "B1 (∥ c)", "relative_intensity": 0, "raman_active": true, "kinetic_energy": "W 53%, Y 38%", "motion": "shifts WO₆ groups"}, {"frequency_cm-1": 86, "symmetry": "A", "relative_intensity": null, "raman_active": true, "kinetic_energy": "W 47%, Y 40%"}, {"frequency_cm-1": 86, "symmetry": "B1 (∥ c)", "relative_intensity": 0, "raman_active": true, "kinetic_energy": "W 58%, Y 27%", "motion": "shifts WO₆ groups"}, {"frequency_cm-1": 87, "symmetry": "B2 (∥ b)", "relative_intensity": 0, "raman_active": true, "kinetic_energy": "W 50%, O 26%, Y 24%", "motion": "shifts WO₆ groups"}, {"frequency_cm-1": 99, "symmetry": "A", "relative_intensity": null, "raman_active": true, "kinetic_energy": "W 55%, Y 33%", "motion": "shifts WO₆ groups"}, {"frequency_cm-1": 112, "symmetry": "B2 (∥ b)", "relative_intensity": 2, "raman_active": true, "kinetic_energy": "W 55%, Y 38%"}, {"frequency_cm-1": 112, "symmetry": "B3 (∥ a)", "relative_intensity": 0, "raman_active": true, "kinetic_energy": "Y 52%, O 29%, W 20%"}, {"frequency_cm-1": 113, "symmetry": "B1 (∥ c)", "relative_intensity": 5, "raman_active": true, "kinetic_energy": "Y 72%, O 21%"}, {"frequency_cm-1": 125, "symmetry": "A", "relative_intensity": null, "raman_active": true, "kinetic_energy": "Y 69%, O 24%"}, {"frequency_cm-1": 128, "symmetry": "B2 (∥ b)", "relative_intensity": 2, "raman_active": true, "kinetic_energy": "Y 89%"}, {"frequency_cm-1": 130, "symmetry": "B3 (∥ a)", "relative_intensity": 0, "raman_active": true, "kinetic_energy": "W 64%, Y 22%", "motion": "shifts WO₆ groups"}, {"frequency_cm-1": 134, "symmetry": "B3 (∥ a)", "relative_intensity": 2, "raman_active": true, "kinetic_energy": "Y 51%, O 28%, W 21%"}, {"frequency_cm-1": 135, "symmetry": "A", "relative_intensity": null, "raman_active": true, "kinetic_energy": "Y 85%"}, {"frequency_cm-1": 143, "symmetry": "B3 (∥ a)", "relative_intensity": 2, "raman_active": true, "kinetic_energy": "Y 44%, O 34%, W 22%"}, {"frequency_cm-1": 154, "symmetry": "B1 (∥ c)", "relative_intensity": 0, "raman_active": true, "kinetic_energy": "O 56%, Y 40%"}, {"frequency_cm-1": 155, "symmetry": "A", "relative_intensity": null, "raman_active": true, "kinetic_energy": "O 52%, Y 33%, W 15%"}, {"frequency_cm-1": 157, "symmetry": "B3 (∥ a)", "relative_intensity": 10, "raman_active": true, "kinetic_energy": "Y 78%"}, {"frequency_cm-1": 166, "symmetry": "B2 (∥ b)", "relative_intensity": 12, "raman_active": true, "kinetic_energy": "Y 47%, O 42%"}, {"frequency_cm-1": 166, "symmetry": "B1 (∥ c)", "relative_intensity": 0, "raman_active": true, "kinetic_energy": "O 51%, Y 34%"}, {"frequency_cm-1": 172, "symmetry": "A", "relative_intensity": null, "raman_active": true, "kinetic_energy": "Y 68%, O 24%"}, {"frequency_cm-1": 176, "symmetry": "B1 (∥ c)", "relative_intensity": 3, "raman_active": true, "kinetic_energy": "Y 60%, O 37%"}, {"frequency_cm-1": 180, "symmetry": "A", "relative_intensity": null, "raman_active": true, "kinetic_energy": "O 57%, Y 39%"}, {"frequency_cm-1": 181, "symmetry": "B3 (∥ a)", "relative_intensity": 0, "raman_active": true, "kinetic_energy": "O 46%, Y 36%, W 18%"}, {"frequency_cm-1": 181, "symmetry": "B2 (∥ b)", "relative_intensity": 3, "raman_active": true, "kinetic_energy": "Y 49%, W 34%, O 17%"}, {"frequency_cm-1": 187, "symmetry": "B1 (∥ c)", "relative_intensity": 0, "raman_active": true, "kinetic_energy": "Y 49%, O 44%", "motion": "stretches Y–O"}, {"frequency_cm-1": 191, "symmetry": "B3 (∥ a)", "relative_intensity": 11, "raman_active": true, "kinetic_energy": "Y 67%, O 17%, W 17%"}, {"frequency_cm-1": 195, "symmetry": "B2 (∥ b)", "relative_intensity": 6, "raman_active": true, "kinetic_energy": "O 52%, Y 45%"}, {"frequency_cm-1": 206, "symmetry": "B2 (∥ b)", "relative_intensity": 13, "raman_active": true, "kinetic_energy": "Y 63%, O 23%"}, {"frequency_cm-1": 208, "symmetry": "A", "relative_intensity": null, "raman_active": true, "kinetic_energy": "Y 49%, O 42%"}, {"frequency_cm-1": 208, "symmetry": "B3 (∥ a)", "relative_intensity": 14, "raman_active": true, "kinetic_energy": "Y 78%"}, {"frequency_cm-1": 215, "symmetry": "B1 (∥ c)", "relative_intensity": 25, "raman_active": true, "kinetic_energy": "Y 61%, W 20%, O 19%"}, {"frequency_cm-1": 216, "symmetry": "B2 (∥ b)", "relative_intensity": 0, "raman_active": true, "kinetic_energy": "Y 55%, O 42%"}, {"frequency_cm-1": 224, "symmetry": "A", "relative_intensity": null, "raman_active": true, "kinetic_energy": "Y 49%, O 37%"}, {"frequency_cm-1": 226, "symmetry": "B2 (∥ b)", "relative_intensity": 12, "raman_active": true, "kinetic_energy": "Y 69%, O 28%"}, {"frequency_cm-1": 227, "symmetry": "B3 (∥ a)", "relative_intensity": 1, "raman_active": true, "kinetic_energy": "O 72%, Y 20%"}, {"frequency_cm-1": 235, "symmetry": "B1 (∥ c)", "relative_intensity": 0, "raman_active": true, "kinetic_energy": "Y 80%, O 19%"}, {"frequency_cm-1": 246, "symmetry": "A", "relative_intensity": null, "raman_active": true, "kinetic_energy": "O 51%, Y 38%"}, {"frequency_cm-1": 250, "symmetry": "B3 (∥ a)", "relative_intensity": 2, "raman_active": true, "kinetic_energy": "Y 72%, O 21%"}, {"frequency_cm-1": 255, "symmetry": "A", "relative_intensity": null, "raman_active": true, "kinetic_energy": "O 50%, Y 30%, W 20%"}, {"frequency_cm-1": 258, "symmetry": "B1 (∥ c)", "relative_intensity": 0, "raman_active": true, "kinetic_energy": "O 76%, Y 18%"}, {"frequency_cm-1": 260, "symmetry": "B2 (∥ b)", "relative_intensity": 1, "raman_active": true, "kinetic_energy": "O 51%, Y 33%, W 16%"}, {"frequency_cm-1": 262, "symmetry": "B3 (∥ a)", "relative_intensity": 9, "raman_active": true, "kinetic_energy": "O 78%"}, {"frequency_cm-1": 267, "symmetry": "B2 (∥ b)", "relative_intensity": 0, "raman_active": true, "kinetic_energy": "O 64%, W 21%, Y 15%"}, {"frequency_cm-1": 271, "symmetry": "B1 (∥ c)", "relative_intensity": 9, "raman_active": true, "kinetic_energy": "O 65%, Y 20%, W 15%"}, {"frequency_cm-1": 285, "symmetry": "A", "relative_intensity": null, "raman_active": true, "kinetic_energy": "O 83%", "motion": "bends WO₆ groups"}, {"frequency_cm-1": 286, "symmetry": "B2 (∥ b)", "relative_intensity": 6, "raman_active": true, "kinetic_energy": "O 76%", "motion": "bends WO₆ groups"}, {"frequency_cm-1": 286, "symmetry": "B3 (∥ a)", "relative_intensity": 54, "raman_active": true, "kinetic_energy": "O 82%, W 16%", "motion": "bends WO₆ groups"}, {"frequency_cm-1": 299, "symmetry": "B1 (∥ c)", "relative_intensity": 0, "raman_active": true, "kinetic_energy": "O 54%, Y 26%, W 20%"}, {"frequency_cm-1": 303, "symmetry": "A", "relative_intensity": null, "raman_active": true, "kinetic_energy": "O 84%", "motion": "bends WO₆ groups"}, {"frequency_cm-1": 305, "symmetry": "B1 (∥ c)", "relative_intensity": 0, "raman_active": true, "kinetic_energy": "O 84%", "motion": "bends WO₆ groups"}, {"frequency_cm-1": 306, "symmetry": "B2 (∥ b)", "relative_intensity": 15, "raman_active": true, "kinetic_energy": "O 97%", "motion": "bends WO₆ groups"}, {"frequency_cm-1": 311, "symmetry": "B3 (∥ a)", "relative_intensity": 17, "raman_active": true, "kinetic_energy": "O 84%", "motion": "bends WO₆ groups"}, {"frequency_cm-1": 323, "symmetry": "B2 (∥ b)", "relative_intensity": 1, "raman_active": true, "kinetic_energy": "O 99%", "motion": "bends WO₆ groups"}, {"frequency_cm-1": 324, "symmetry": "B1 (∥ c)", "relative_intensity": 48, "raman_active": true, "kinetic_energy": "O 94%", "motion": "bends WO₆ groups"}, {"frequency_cm-1": 326, "symmetry": "B3 (∥ a)", "relative_intensity": 0, "raman_active": true, "kinetic_energy": "O 97%", "motion": "bends WO₆ groups"}, {"frequency_cm-1": 336, "symmetry": "A", "relative_intensity": null, "raman_active": true, "kinetic_energy": "O 97%", "motion": "bends WO₆ groups"}, {"frequency_cm-1": 351, "symmetry": "B2 (∥ b)", "relative_intensity": 31, "raman_active": true, "kinetic_energy": "O 91%", "motion": "bends WO₆ groups"}, {"frequency_cm-1": 355, "symmetry": "B1 (∥ c)", "relative_intensity": 97, "raman_active": true, "kinetic_energy": "O 78%, W 18%", "motion": "bends WO₆ groups"}, {"frequency_cm-1": 361, "symmetry": "A", "relative_intensity": null, "raman_active": true, "kinetic_energy": "O 93%", "motion": "bends WO₆ groups"}, {"frequency_cm-1": 363, "symmetry": "B3 (∥ a)", "relative_intensity": 67, "raman_active": true, "kinetic_energy": "O 93%", "motion": "stretches Y–O"}, {"frequency_cm-1": 381, "symmetry": "A", "relative_intensity": null, "raman_active": true, "kinetic_energy": "O 87%", "motion": "bends WO₆ groups"}, {"frequency_cm-1": 385, "symmetry": "B2 (∥ b)", "relative_intensity": 22, "raman_active": true, "kinetic_energy": "O 93%", "motion": "bends WO₆ groups"}, {"frequency_cm-1": 386, "symmetry": "B1 (∥ c)", "relative_intensity": 9, "raman_active": true, "kinetic_energy": "O 87%", "motion": "bends WO₆ groups"}, {"frequency_cm-1": 387, "symmetry": "A", "relative_intensity": null, "raman_active": true, "kinetic_energy": "O 85%", "motion": "bends WO₆ groups"}, {"frequency_cm-1": 404, "symmetry": "B3 (∥ a)", "relative_intensity": 5, "raman_active": true, "kinetic_energy": "O 98%", "motion": "bends WO₆ groups"}, {"frequency_cm-1": 430, "symmetry": "B1 (∥ c)", "relative_intensity": 8, "raman_active": true, "kinetic_energy": "O 97%", "motion": "bends WO₆ groups"}, {"frequency_cm-1": 432, "symmetry": "B2 (∥ b)", "relative_intensity": 100, "raman_active": true, "kinetic_energy": "O 92%", "motion": "bends WO₆ groups"}, {"frequency_cm-1": 433, "symmetry": "B3 (∥ a)", "relative_intensity": 37, "raman_active": true, "kinetic_energy": "O 93%", "motion": "bends WO₆ groups"}, {"frequency_cm-1": 448, "symmetry": "B1 (∥ c)", "relative_intensity": 14, "raman_active": true, "kinetic_energy": "O 92%", "motion": "bends WO₆ groups"}, {"frequency_cm-1": 460, "symmetry": "A", "relative_intensity": null, "raman_active": true, "kinetic_energy": "O 98%", "motion": "bends WO₆ groups"}, {"frequency_cm-1": 474, "symmetry": "B3 (∥ a)", "relative_intensity": 38, "raman_active": true, "kinetic_energy": "O 97%", "motion": "bends WO₆ groups"}, {"frequency_cm-1": 475, "symmetry": "B2 (∥ b)", "relative_intensity": 0, "raman_active": true, "kinetic_energy": "O 95%", "motion": "bends WO₆ groups"}, {"frequency_cm-1": 494, "symmetry": "A", "relative_intensity": null, "raman_active": true, "kinetic_energy": "O 96%", "motion": "bends WO₆ groups"}, {"frequency_cm-1": 499, "symmetry": "B2 (∥ b)", "relative_intensity": 8, "raman_active": true, "kinetic_energy": "O 95%", "motion": "bends WO₆ groups"}, {"frequency_cm-1": 508, "symmetry": "B1 (∥ c)", "relative_intensity": 5, "raman_active": true, "kinetic_energy": "O 99%", "motion": "bends WO₆ groups"}, {"frequency_cm-1": 511, "symmetry": "B3 (∥ a)", "relative_intensity": 2, "raman_active": true, "kinetic_energy": "O 97%", "motion": "stretches W–O antisymmetrically"}, {"frequency_cm-1": 527, "symmetry": "A", "relative_intensity": null, "raman_active": true, "kinetic_energy": "O 99%", "motion": "bends WO₆ groups"}, {"frequency_cm-1": 534, "symmetry": "B3 (∥ a)", "relative_intensity": 0, "raman_active": true, "kinetic_energy": "O 99%", "motion": "bends WO₆ groups"}, {"frequency_cm-1": 536, "symmetry": "B3 (∥ a)", "relative_intensity": 0, "raman_active": true, "kinetic_energy": "O 98%", "motion": "bends WO₆ groups"}, {"frequency_cm-1": 541, "symmetry": "B1 (∥ c)", "relative_intensity": 0, "raman_active": true, "kinetic_energy": "O 99%", "motion": "bends WO₆ groups"}, {"frequency_cm-1": 549, "symmetry": "A", "relative_intensity": null, "raman_active": true, "kinetic_energy": "O 99%", "motion": "bends WO₆ groups"}, {"frequency_cm-1": 560, "symmetry": "B2 (∥ b)", "relative_intensity": 32, "raman_active": true, "kinetic_energy": "O 99%", "motion": "stretches W–O antisymmetrically"}, {"frequency_cm-1": 565, "symmetry": "B2 (∥ b)", "relative_intensity": 26, "raman_active": true, "kinetic_energy": "O 96%", "motion": "stretches Y–O"}, {"frequency_cm-1": 566, "symmetry": "B1 (∥ c)", "relative_intensity": 17, "raman_active": true, "kinetic_energy": "O 99%", "motion": "stretches W–O antisymmetrically"}, {"frequency_cm-1": 593, "symmetry": "B3 (∥ a)", "relative_intensity": 8, "raman_active": true, "kinetic_energy": "O 100%", "motion": "stretches W–O antisymmetrically"}, {"frequency_cm-1": 595, "symmetry": "A", "relative_intensity": null, "raman_active": true, "kinetic_energy": "O 94%", "motion": "stretches W–O antisymmetrically"}, {"frequency_cm-1": 599, "symmetry": "B2 (∥ b)", "relative_intensity": 9, "raman_active": true, "kinetic_energy": "O 98%", "motion": "stretches Y–O"}, {"frequency_cm-1": 602, "symmetry": "A", "relative_intensity": null, "raman_active": true, "kinetic_energy": "O 97%", "motion": "stretches W–O antisymmetrically"}, {"frequency_cm-1": 606, "symmetry": "B1 (∥ c)", "relative_intensity": 0, "raman_active": true, "kinetic_energy": "O 98%", "motion": "stretches Y–O"}, {"frequency_cm-1": 626, "symmetry": "B1 (∥ c)", "relative_intensity": 5, "raman_active": true, "kinetic_energy": "O 96%", "motion": "stretches W–O antisymmetrically"}, {"frequency_cm-1": 630, "symmetry": "B3 (∥ a)", "relative_intensity": 49, "raman_active": true, "kinetic_energy": "O 97%", "motion": "stretches W–O antisymmetrically"}, {"frequency_cm-1": 630, "symmetry": "B2 (∥ b)", "relative_intensity": 4, "raman_active": true, "kinetic_energy": "O 94%", "motion": "stretches W–O antisymmetrically"}, {"frequency_cm-1": 634, "symmetry": "A", "relative_intensity": null, "raman_active": true, "kinetic_energy": "O 97%", "motion": "stretches W–O antisymmetrically"}, {"frequency_cm-1": 639, "symmetry": "B2 (∥ b)", "relative_intensity": 4, "raman_active": true, "kinetic_energy": "O 98%", "motion": "stretches W–O antisymmetrically"}, {"frequency_cm-1": 648, "symmetry": "B1 (∥ c)", "relative_intensity": 24, "raman_active": true, "kinetic_energy": "O 94%", "motion": "stretches W–O antisymmetrically"}, {"frequency_cm-1": 687, "symmetry": "B2 (∥ b)", "relative_intensity": 0, "raman_active": true, "kinetic_energy": "O 93%", "motion": "stretches W–O antisymmetrically"}, {"frequency_cm-1": 688, "symmetry": "A", "relative_intensity": null, "raman_active": true, "kinetic_energy": "O 97%", "motion": "stretches W–O antisymmetrically"}, {"frequency_cm-1": 706, "symmetry": "B1 (∥ c)", "relative_intensity": 21, "raman_active": true, "kinetic_energy": "O 96%", "motion": "stretches W–O antisymmetrically"}, {"frequency_cm-1": 722, "symmetry": "B3 (∥ a)", "relative_intensity": 0, "raman_active": true, "kinetic_energy": "O 90%", "motion": "stretches W–O antisymmetrically"}, {"frequency_cm-1": 752, "symmetry": "B3 (∥ a)", "relative_intensity": 1, "raman_active": true, "kinetic_energy": "O 94%", "motion": "stretches W–O"}, {"frequency_cm-1": 829, "symmetry": "B1 (∥ c)", "relative_intensity": 9, "raman_active": true, "kinetic_energy": "O 99%", "motion": "stretches W–O symmetrically"}, {"frequency_cm-1": 832, "symmetry": "A", "relative_intensity": null, "raman_active": true, "kinetic_energy": "O 100%", "motion": "stretches W–O symmetrically"}, {"frequency_cm-1": 837, "symmetry": "B2 (∥ b)", "relative_intensity": 1, "raman_active": true, "kinetic_energy": "O 99%", "motion": "stretches W–O symmetrically"}, {"frequency_cm-1": 843, "symmetry": "B3 (∥ a)", "relative_intensity": 3, "raman_active": true, "kinetic_energy": "O 97%", "motion": "stretches W–O"}]}, "ground_state": {"method": "r²SCAN", "program": "dft", "energy_above_hull_meV_per_atom": 16, "magnetic_order": "none"}, "notes_on_the_results": {"notes": ["The second strongest line, at 355 cm⁻¹, is 97% as strong as the strongest, so a small error could make them change places.", "The Born charges, as means over directions and each element's atoms, are 4.05 for Y, 6.84 for W and −2.49 for O. A line's dipole needn't follow from the mean Born charges, since their principal values run from −4.33 to −1.04 for O.", "The remaining notes are on the crystal's structure and ground state.", "The crystal lies 16 meV per atom above another structure of this formula, one from the Materials Project in space group P2/c."]}, "run_times": {"this_property": ["r²SCAN DFPT Γ-point phonons, permittivity and Born charges with their ground state (36 atoms, 24 k-points, further k-points of its own for the field's response): 2.8 min on 16 vCPUs (AMD EPYC)."]}}